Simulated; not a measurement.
{"formula": "Pb5ZrTi4O15", "space_group": "Cmm2", "property": "point defect", "of": {"defect": "Bi on Pb's site", "site": ["Pb", "4e", 0, 0.2004, -0.0056]}, "method": {"name": "r²SCAN supercell at one k-point, searched from several starting structures in PBEsol, corrected for its size, and set against HSE06's band edges", "program": "VASP 6.6.1, with our DFT code for the band edges and the permittivity, and pydefect 0.10.1 for the correction"}, "notes": ["Charges from +1 to −1 were calculated, in a supercell of 100 atoms whose images lie 10.4 Å apart. There, at one mean-value k-point, away from Γ, VASP relaxed twelve defect structures with PBEsol, and then, with r²SCAN, the best at each charge that the defect held. A relaxation stops, often at its first step in the second functional, once it is predicted to gain under 4 meV more in the first or 8 meV in the second, and that gain is counted. One that runs out of steps may have up to 50 meV left. The size correction (after Kumagai and Oba) uses a static permittivity of 19 to 84 by axis. Of three sites it is on the one that is lowest at a charge of +1, by 0.06 and 0.16 eV in PBEsol. Its other charges were started only there, and on another site its levels may differ.", "Only the nearest neighbours are listed, so longer bonds may be left out. In such a compound of Pb and Ti, HSE06's gap may be too wide as well as too narrow, and the levels' depths err with it. The edges' error also passes into the formation energies of charged states, and of those with a shallow or localised carrier.", "The remaining notes are on the crystal's structure and ground state.", "The gap in r²SCAN is typically 20 to 30% too narrow, by our tests."], "values": {"host_band_gap_eV": 3.21, "stable_charges": [1, 0], "further_charges_may_be_stable": true, "transition_levels": [{"charges": "+1/0", "above_valence_band_eV": 3.0, "below_conduction_band_eV": 0.21, "kind": "electron localised at the defect"}], "formation_energy_with_fermi_level_at_valence_band_top_eV": {"+1": -1.75, "0": 1.24}, "formation_energy_with_fermi_level_in_mid_gap_eV": -0.15, "growth_for_these_energies": {"favours_the_defect": "most", "chemical_potentials_from_elements_at_0_K_eV": {"Bi": 0.0, "Pb": -0.34}, "in_equilibrium_with": ["the phases into which the crystal would decompose, in its place", "elemental Bi", "solid PbO from the Materials Project", "solid PbTiO₃ from the Materials Project", "solid Bi₁₂TiO₂₀ from the Materials Project"]}, "unpaired_electrons": {"+1": 0, "0": 1}, "capture_of_a_carrier": {"charge_before": 0, "captures": "hole", "zero_phonon_line_eV": 3.0, "relaxation_energy_eV": 0.63, "mean_phonon_energy_meV": 77, "huang_rhys_factor": 8.2, "classical_barrier_to_nonradiative_capture_eV": 2.2, "emission_peak_if_radiative_eV": 2.36, "emission_width_at_300_K_eV": 0.55}}, "structure": {"cell": {"a": 5.526, "b": 27.645, "c": 4.381}, "sites": [["Pb", "2a", 0, 0, 0], ["Pb", "4e", 0, 0.2004, -0.0056], ["Pb", "4e", 0, 0.3974, 0.9962], ["Zr", "2b", 0, 0.5, 0.4433], ["Ti", "4e", 0, 0.1025, 0.4478], ["Ti", "4e", 0, 0.2991, 0.4461], ["O", "2b", 0, 0.5, 0.8924], ["O", "4c", 0.25, 0.25, 0.3507], ["O", "4e", 0, 0.103, 0.8459], ["O", "4e", 0, 0.2997, 0.8443], ["O", "8f", 0.2403, 0.0529, 0.3517], ["O", "8f", 0.2484, 0.3485, 0.3477]], "relaxed_in": "r²SCAN", "starting_structure": "a calculated one from the Materials Project"}, "ground_state": {"method": "r²SCAN", "program": "our DFT code", "energy_above_hull_meV_per_atom": 10, "magnetic_order": "none"}, "notes_on_the_results": {"notes": ["Aligned by the mean electrostatic potential, HSE06's valence-band top lies 0.38 eV below r²SCAN's, and its conduction-band bottom 0.53 eV above r²SCAN's, whose gap is 2.29 eV with the supercell's settings. These values leave out spin–orbit coupling, which narrows the ground state's gap by 0.03 eV. Unless it is said below, a deep level stays put while those edges move, so its depth changes by that edge's shift.", "At the level (+1/0) the electron is localised on a single Ti (one with 6 O neighbours). Its energy is taken from the orbital that it fills, in the distorted cell with that orbital empty, since r²SCAN would spread it out, and moves with the conduction-band bottom from r²SCAN to HSE06. It isn't known whether the defect can turn negative, since no starting structure put a second electron into the first one's distortion.", "At a charge of +1, it has 8 O at 2.26 to 2.83 Å, where Pb had 8 O at 2.48 to 2.84 Å. At a charge of 0 the defect has the localised electron. 74% of its orbital is on one Ti, with 6% on another Ti nearby. The first Ti's 6 bonds to O, of 1.76 to 2.60 Å, lengthen by between 0.04 and 0.08 Å.", "These energies put the crystal 10 meV per atom above its competing phases of other formulas, which is within the functional's error, so it is taken as level with them, which narrows the chemical potentials' range or fixes them.", "At a charge of 0 the defect can capture a hole from the valence-band top, which frees 3.00 eV. The atoms then move, by 1.7 amu^½ Å in mass-weighted distance, and give 0.63 eV to phonons, so the emission peaks at 2.36 eV. Of that relaxation, 0.23 eV is the correction for the cell's size, mostly for the ions' polarisation beyond it. The motion and its forces are only those within the cell. By the forces that set off that motion, the phonons' mean energy is 77 meV, and so the Huang–Rhys factor is 8.2. That makes the band 0.52 eV wide at half its height in the cold, and 0.55 eV at 300 K. The two states' parabolas cross 2.2 eV up, which is the classical barrier to capture without light. Any error in HSE06's gap passes into these energies. Stiff modes rule the phonons' mean energy, so the Huang–Rhys factor is a lower bound. In our tests in GaN, this method's emission peaks were 0.15 to 0.9 eV too low.", "Spin–orbit coupling is left out, and could move a level in the 6p shell of Bi by half an eV or more, though hardly one in its 6s shell. At a charge of −1 the extra electrons spread widely from each of the search's usual starting structures that settled in PBEsol, whose conduction band lies too low. So four distorted starting structures were relaxed again at a k-point where that band lies 0.21 eV higher. None gave a settled structure with those electrons localised in the gap. A DX centre isn't ruled out.", "O₂ is taken as no richer than at 1000 K and 1 bar, and all else is at 0 K. With the Fermi level less than 1.75 eV above the valence-band top its energy is below zero, so it would form until it had pushed the Fermi level back."], "on_the_method": {"known_error": "Twenty donors' levels were 0.15 eV from measured ones on average, but the seven deeper than 0.1 eV were 0.4 off and the worst 1.4; formation energies were 0.5 eV off for Schottky and Frenkel pairs, nearly all in halides, and a like calculation of neutral oxygen vacancies was 0.8 eV off."}}, "run_times": {"this_property": ["Our DFT code, r²SCAN single point (25 atoms, 30 k-points): 22 s on 4 vCPUs (AMD EPYC).", "Our DFT code, HSE06 single point with band energies (25 atoms, 30 k-points, bands at 4 k-points): 4.1 min on 16 vCPUs (AMD EPYC).", "Our DFT code, r²SCAN single point with band energies (25 atoms, 72 k-points, bands at 4 k-points): 44 s on 4 vCPUs (AMD EPYC).", "Our DFT code, r²SCAN DFPT Γ-point phonons, permittivity and Born charges with their ground state (25 atoms, 30 k-points, further k-points of its own for the field's response): 2.4 min on 16 vCPUs (AMD EPYC).", "Our DFT code, r²SCAN DFPT Γ-point phonons with their ground state (25 atoms, 100 k-points): 3.1 min on 16 vCPUs (AMD EPYC).", "pydefect, finite-size charge corrections, 19 runs: 2 to 5 s each on 4 vCPUs, summing to 53 s.", "Its runs, timed or not, include those on the perfect crystal, and any on an element, but not those behind its hull of competing phases."]}}